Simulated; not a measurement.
{"formula": "C8H8Cl3N3O4S2", "space_group": "P-1", "property": "electric field gradients and quadrupole couplings", "method": {"name": "r²SCAN+rVV10", "program": "dft", "known_error": "In our tests on 74 crystals, 83 quadrupole couplings of various elements lay typically 10% from the measured ones, and within 25% four times in five, though small ones can be far off."}, "notes": ["The gradients are for atoms at rest. Vzz is the tensor's principal value of largest size. A coupling is the size of eQVzz/h, for the isotope's tabulated quadrupole moment Q (Stone, IAEA, INDC(NDS)-0833, 2021). A site's number counts its element's sites in the structure's order.", "Our tests had no ²H, and no ¹⁴N in a molecule. Where water or a CH₃, NH₃ or NH₄ group turns, a measured coupling is an average, and can be far smaller.", "The remaining notes are on the crystal's structure and ground state.", "In a crystal of molecules, the gap in r²SCAN+rVV10 was typically 35 to 45% narrower than by G₀W₀ in our tests."], "caution": "Some of these results are doubtful; see the notes after them.", "structure": {"cell": {"a": 8.277, "b": 8.798, "c": 9.506, "alpha": 91.94, "beta": 105.48, "gamma": 96.95}, "sites": [["C", "2i", 0.0072, 0.1778, 0.1221], ["C", "2i", 0.1487, 0.7559, 0.8593], ["C", "2i", 0.1766, 0.9837, 0.2446], ["C", "2i", 0.183, 0.8436, 0.3118], ["C", "2i", 0.3279, 0.056, 0.2201], ["C", "2i", 0.3319, 0.7806, 0.3505], ["C", "2i", 0.4787, 0.9961, 0.2676], ["C", "2i", 0.4837, 0.8572, 0.3323], ["H", "2i", 0.016, 0.8514, 0.9951], ["H", "2i", 0.0696, 0.0098, 0.7617], ["H", "2i", 0.0687, 0.7834, 0.3292], ["H", "2i", 0.1864, 0.327, 0.2739], ["H", "2i", 0.2571, 0.8458, 0.8881], ["H", "2i", 0.3237, 0.3294, 0.8294], ["H", "2i", 0.3995, 0.4564, 0.7212], ["H", "2i", 0.4049, 0.9409, 0.7429], ["O", "2i", 0.1967, 0.0948, 0.6375], ["O", "2i", 0.2794, 0.1879, 0.9759], ["O", "2i", 0.3015, 0.272, 0.4736], ["O", "2i", 0.4701, 0.3338, 0.1973], ["N", "2i", 0.0286, 0.0429, 0.2049], ["N", "2i", 0.1574, 0.2919, 0.1652], ["N", "2i", 0.3221, 0.359, 0.7263], ["S", "2i", 0.3219, 0.2265, 0.1318], ["S", "2i", 0.3206, 0.2153, 0.6163], ["Cl", "2i", 0.1194, 0.689, 0.6748], ["Cl", "2i", 0.1967, 0.6091, 0.9808], ["Cl", "2i", 0.3253, 0.6008, 0.4165]], "relaxed_in": "r²SCAN+rVV10", "starting_structure": "a measured one from the Crystallography Open Database"}, "values": {"sites": {"C1": {"Vzz_1e21_V_per_m2": -2.71, "asymmetry": 0.8}, "C2": {"Vzz_1e21_V_per_m2": -3.73, "asymmetry": 0.75}, "C3": {"Vzz_1e21_V_per_m2": -2.49, "asymmetry": 0.96}, "C4": {"Vzz_1e21_V_per_m2": 1.46, "asymmetry": 0.47}, "C5": {"Vzz_1e21_V_per_m2": 1.41, "asymmetry": 0.48}, "C6": {"Vzz_1e21_V_per_m2": -3.22, "asymmetry": 0.33}, "C7": {"Vzz_1e21_V_per_m2": 3.17, "asymmetry": 0.23}, "C8": {"Vzz_1e21_V_per_m2": 1.13, "asymmetry": 0.94}, "H1": {"Vzz_1e21_V_per_m2": 2.54, "asymmetry": 0.02, "isotope": "2H", "quadrupole_coupling_size_MHz": 0.175, "highest_NQR_line_MHz": 0.132}, "H2": {"Vzz_1e21_V_per_m2": 3.22, "asymmetry": 0.25, "isotope": "2H", "quadrupole_coupling_size_MHz": 0.223, "highest_NQR_line_MHz": 0.181}, "H3": {"Vzz_1e21_V_per_m2": 2.82, "asymmetry": 0.1, "isotope": "2H", "quadrupole_coupling_size_MHz": 0.195, "highest_NQR_line_MHz": 0.151}, "H4": {"Vzz_1e21_V_per_m2": 3.15, "asymmetry": 0.17, "isotope": "2H", "quadrupole_coupling_size_MHz": 0.218, "highest_NQR_line_MHz": 0.173}, "H5": {"Vzz_1e21_V_per_m2": 2.67, "asymmetry": 0.02, "isotope": "2H", "quadrupole_coupling_size_MHz": 0.184, "highest_NQR_line_MHz": 0.139}, "H6": {"Vzz_1e21_V_per_m2": 3.32, "asymmetry": 0.17, "isotope": "2H", "quadrupole_coupling_size_MHz": 0.229, "highest_NQR_line_MHz": 0.182}, "H7": {"Vzz_1e21_V_per_m2": 3.41, "asymmetry": 0.16, "isotope": "2H", "quadrupole_coupling_size_MHz": 0.235, "highest_NQR_line_MHz": 0.186}, "H8": {"Vzz_1e21_V_per_m2": 2.87, "asymmetry": 0.06, "isotope": "2H", "quadrupole_coupling_size_MHz": 0.198, "highest_NQR_line_MHz": 0.152}, "O1": {"Vzz_1e21_V_per_m2": 12.1, "asymmetry": 0.16, "isotope": "17O", "quadrupole_coupling_size_MHz": 7.48, "highest_NQR_line_MHz": 2.23}, "O2": {"Vzz_1e21_V_per_m2": 11.7, "asymmetry": 0.14, "isotope": "17O", "quadrupole_coupling_size_MHz": 7.22, "highest_NQR_line_MHz": 2.16}, "O3": {"Vzz_1e21_V_per_m2": 12.1, "asymmetry": 0.19, "isotope": "17O", "quadrupole_coupling_size_MHz": 7.5, "highest_NQR_line_MHz": 2.23}, "O4": {"Vzz_1e21_V_per_m2": 11.9, "asymmetry": 0.14, "isotope": "17O", "quadrupole_coupling_size_MHz": 7.37, "highest_NQR_line_MHz": 2.2}, "N1": {"Vzz_1e21_V_per_m2": -9.65, "asymmetry": 0.31, "isotope": "14N", "quadrupole_coupling_size_MHz": 4.77, "highest_NQR_line_MHz": 3.94}, "N2": {"Vzz_1e21_V_per_m2": -9.65, "asymmetry": 0.29, "isotope": "14N", "quadrupole_coupling_size_MHz": 4.77, "highest_NQR_line_MHz": 3.92}, "N3": {"Vzz_1e21_V_per_m2": -8.9, "asymmetry": 0.43, "isotope": "14N", "quadrupole_coupling_size_MHz": 4.4, "highest_NQR_line_MHz": 3.77}, "S1": {"Vzz_1e21_V_per_m2": 3.06, "asymmetry": 0.19, "isotope": "33S", "quadrupole_coupling_size_MHz": 5.14, "highest_NQR_line_MHz": 2.58}, "S2": {"Vzz_1e21_V_per_m2": 2.36, "asymmetry": 0.42, "isotope": "33S", "quadrupole_coupling_size_MHz": 3.95, "highest_NQR_line_MHz": 2.03}, "Cl1": {"Vzz_1e21_V_per_m2": 38.3, "asymmetry": 0.04, "Vzz_axis": "towards a neighbouring C", "isotope": "35Cl", "quadrupole_coupling_size_MHz": 75.7, "highest_NQR_line_MHz": 37.8}, "Cl2": {"Vzz_1e21_V_per_m2": 38.8, "asymmetry": 0.06, "Vzz_axis": "towards a neighbouring C", "isotope": "35Cl", "quadrupole_coupling_size_MHz": 76.7, "highest_NQR_line_MHz": 38.4}, "Cl3": {"Vzz_1e21_V_per_m2": 36.3, "asymmetry": 0.18, "Vzz_axis": "towards a neighbouring C", "isotope": "35Cl", "quadrupole_coupling_size_MHz": 71.8, "highest_NQR_line_MHz": 36.1}}}, "ground_state": {"method": "r²SCAN+rVV10", "program": "dft", "energy_above_hull_meV_per_atom": 288, "magnetic_order": "none"}, "notes_on_the_results": {"notes": ["By Löwdin's projections, Cl1's p orbital along the axis of Vzz holds 1.25 electrons, and the two across it 1.95 each on average; Cl2's p orbital along the axis of Vzz holds 1.24 electrons, and the two across it 1.95 each on average; Cl3's p orbital along the axis of Vzz holds 1.25 electrons, and the two across it 1.92 each on average. These counts move charge from anions to cations, so they compare only between sites with like neighbours, and to about 0.03 electron. In our tests such counts followed large changes of a gradient, but not always those of about 10%.", "Where the asymmetry is near 1, Vzz's sign and axis say little."]}, "run_times": {"this_property": ["r²SCAN+rVV10 single point with electric field gradients (56 atoms, 72 k-points): 42 s on 16 vCPUs (Intel Xeon).", "r²SCAN+rVV10 single point (56 atoms, 72 k-points): 75 s on 16 vCPUs (Intel Xeon).", "Together these used 31 vCPU-minutes."]}}